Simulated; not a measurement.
{"formula": "V4AuGaC2", "space_group": "P-6m2", "property": "Bader charges", "method": {"name": "r²SCAN, with Bader's analysis of the density", "program": "our DFT code", "known_error": "In our tests on over 100 crystals, our DFT code's and VASP's mean charges of an element differed by 0.01 e in the median, and by about 0.3 e at most, in perchlorates, where our DFT code's match a calculation with all the electrons."}, "notes": ["Sites are numbered by element in the order of the structure's list, and are given only where an element's atoms differ by 0.05 e or more.", "A Bader charge is not an oxidation state: in a salt it's usually smaller, and in an alloy it also counts how the atoms share the space.", "Our own script averages the atoms' charges, and gives any maximum of the density on a bond between two like atoms of a non-metal or metalloid to those atoms.", "Electrons between the atoms, as in an electride, count as an atom's unless the density has a maximum there.", "The values leave out spin–orbit coupling."], "values": {"mean_charges_e": {"V": 1.28, "Au": -0.86, "Ga": -0.65, "C": -1.81}, "charges_of_unlike_sites_e": {"V1": 1.22, "V2": 1.35}, "mean_basin_volumes_Å3": {"V": 9.2, "Au": 20.6, "Ga": 18.0, "C": 10.5}}, "structure": {"cell": {"a": 2.928, "c": 13.006}, "sites": [["V", "2g", 0, 0, 0.3385], ["V", "2h", "1/3", "2/3", 0.1724], ["Au", "1a", 0, 0, 0], ["Ga", "1d", "1/3", "2/3", 0.5], ["C", "2i", "2/3", "1/3", 0.2542]], "relaxed_in": "r²SCAN", "starting_structure": "a calculated one from the Open Quantum Materials Database"}, "ground_state": {"method": "r²SCAN", "program": "our DFT code", "energy_above_hull_meV_per_atom": 1, "magnetic_order": "none"}, "run_times": {"this_property": ["Our DFT code, r²SCAN single point with Bader charges (8 atoms, 1,156 k-points): 27 s on 4 vCPUs (AMD EPYC)."]}}